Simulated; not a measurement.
{"series": "Wet etching by NH₃, with 3 further water molecules: MH–H with two M′H₃ groups", "what_changes": "the elements M and M′", "about": "These values are gathered from the members' own records, and the series may have further members that aren't given here. A pair of members is compared in the methods that have both. The methods disagree on it if two put it in opposite orders, each by more than any stated margin, and it's otherwise too close to tell if one is within that margin. Signs are counted likewise. A percentage is null where the mean size is within the margin. Agreement between methods doesn't show that they're right.", "quantities": [{"quantity": "the free-energy barrier at 25 °C, in kJ/mol, as the largest rise from the separate reactants, their complex or an intermediate", "methods_and_checks": ["Each cluster is a free molecule, whose name gives the bond that breaks after a dash, or as atoms 1 and 2 of its SMILES, and one step's rate isn't a film's etch rate. The functionals' values are def2-TZVPD single points by PySCF 2.15.1, in SMD water unless another continuum is named, on B3LYP-D4's structures, which a learned potential proposed, and with B3LYP-D4's vibrations. Any CCSD(T) is Psi4 1.11's DLPNO, with MP2's correction to the basis limit and ωB97M-V's solvation. The separate reactants are the cluster alone, and the etchant with its waters, each at 1 mol/L but for water, which is pure. Every method's barrier is along the path whose top is the lowest found by ωB97M-V, though it may start from a minimum beside that path, and every method's highest free energy is on that same path, which needn't be the lowest by the other methods. These calculations missed their check against measurements. ωB97M-V's barriers are 13 kJ/mol (17%) off on average for molecules in water, and order 49 of 53 clearly different pairs rightly, but its differences are about as far off as the measured ones are large. Against films' etch rates it's 27 kJ/mol (30%) off for Si, Ge and their compounds, and 44 (54%) too low for metals' oxides. It orders only 24 of 35 clear pairs of films rightly, and wrongly makes nitride faster than silica in dilute HF, and Ge slower than Si in H₂O₂."], "members": [{"member": "SiH(SiH₃)₂–H", "note": "Direct. Its record lists a doubt.", "ωB97M-V": 163.2, "PBE0-D3(BJ)": 155.5, "r²SCAN-D4": 154.6, "LC-ωPBE-D3(BJ)": 162.8, "CCSD(T)": 178.3, "ωB97M-V in C-PCM": 167.4}, {"member": "GeH(GeH₃)₂–H", "note": "Direct.", "ωB97M-V": 174.2, "PBE0-D3(BJ)": 173.1, "r²SCAN-D4": 172.4, "LC-ωPBE-D3(BJ)": 175.4, "ωB97M-V in C-PCM": 192.3}], "agreement": {"margin": 4.0, "all methods": {"on_each_member's_sign": {"agree": 2, "disagree": 0}, "on_each_pair's_order": {"agree": 1, "disagree": 0}}, "PBE0-D3(BJ) against ωB97M-V": {"on_each_member's_sign": {"agree": 2, "disagree": 0}, "on_each_pair's_order": {"agree": 1, "disagree": 0}, "mean_difference": -4.4, "mean_absolute_difference_as_percent_of_the_mean_size": 2.6, "mean_absolute_difference_in_changes_between_members_as_percent_of_their_mean_size": 60.0}, "r²SCAN-D4 against ωB97M-V": {"on_each_member's_sign": {"agree": 2, "disagree": 0}, "on_each_pair's_order": {"agree": 1, "disagree": 0}, "mean_difference": -5.2, "mean_absolute_difference_as_percent_of_the_mean_size": 3.1, "mean_absolute_difference_in_changes_between_members_as_percent_of_their_mean_size": 61.8}, "LC-ωPBE-D3(BJ) against ωB97M-V": {"on_each_member's_sign": {"agree": 2, "disagree": 0}, "on_each_pair's_order": {"agree": 1, "disagree": 0}, "mean_difference": 0.4, "mean_absolute_difference_as_percent_of_the_mean_size": 0.5, "mean_absolute_difference_in_changes_between_members_as_percent_of_their_mean_size": 14.5}, "ωB97M-V in C-PCM against ωB97M-V": {"on_each_member's_sign": {"agree": 2, "disagree": 0}, "on_each_pair's_order": {"agree": 1, "disagree": 0}, "mean_difference": 11.2, "mean_absolute_difference_as_percent_of_the_mean_size": 6.6, "mean_absolute_difference_in_changes_between_members_as_percent_of_their_mean_size": 126.4}}}, {"quantity": "the path's highest free energy above the separate reactants at 25 °C, in kJ/mol", "methods_and_checks": ["Each cluster is a free molecule, whose name gives the bond that breaks after a dash, or as atoms 1 and 2 of its SMILES, and one step's rate isn't a film's etch rate. The functionals' values are def2-TZVPD single points by PySCF 2.15.1, in SMD water unless another continuum is named, on B3LYP-D4's structures, which a learned potential proposed, and with B3LYP-D4's vibrations. Any CCSD(T) is Psi4 1.11's DLPNO, with MP2's correction to the basis limit and ωB97M-V's solvation. The separate reactants are the cluster alone, and the etchant with its waters, each at 1 mol/L but for water, which is pure. Every method's barrier is along the path whose top is the lowest found by ωB97M-V, though it may start from a minimum beside that path, and every method's highest free energy is on that same path, which needn't be the lowest by the other methods. These calculations missed their check against measurements. ωB97M-V's barriers are 13 kJ/mol (17%) off on average for molecules in water, and order 49 of 53 clearly different pairs rightly, but its differences are about as far off as the measured ones are large. Against films' etch rates it's 27 kJ/mol (30%) off for Si, Ge and their compounds, and 44 (54%) too low for metals' oxides. It orders only 24 of 35 clear pairs of films rightly, and wrongly makes nitride faster than silica in dilute HF, and Ge slower than Si in H₂O₂."], "members": [{"member": "SiH(SiH₃)₂–H", "ωB97M-V": 163.2, "PBE0-D3(BJ)": 155.5, "r²SCAN-D4": 154.6, "LC-ωPBE-D3(BJ)": 162.8, "CCSD(T)": 178.3, "ωB97M-V in C-PCM": 167.4}, {"member": "GeH(GeH₃)₂–H", "ωB97M-V": 174.2, "PBE0-D3(BJ)": 173.1, "r²SCAN-D4": 172.4, "LC-ωPBE-D3(BJ)": 175.4, "ωB97M-V in C-PCM": 192.3}], "agreement": {"margin": 4.0, "all methods": {"on_each_member's_sign": {"agree": 2, "disagree": 0}, "on_each_pair's_order": {"agree": 1, "disagree": 0}}, "PBE0-D3(BJ) against ωB97M-V": {"on_each_member's_sign": {"agree": 2, "disagree": 0}, "on_each_pair's_order": {"agree": 1, "disagree": 0}, "mean_difference": -4.4, "mean_absolute_difference_as_percent_of_the_mean_size": 2.6, "mean_absolute_difference_in_changes_between_members_as_percent_of_their_mean_size": 60.0}, "r²SCAN-D4 against ωB97M-V": {"on_each_member's_sign": {"agree": 2, "disagree": 0}, "on_each_pair's_order": {"agree": 1, "disagree": 0}, "mean_difference": -5.2, "mean_absolute_difference_as_percent_of_the_mean_size": 3.1, "mean_absolute_difference_in_changes_between_members_as_percent_of_their_mean_size": 61.8}, "LC-ωPBE-D3(BJ) against ωB97M-V": {"on_each_member's_sign": {"agree": 2, "disagree": 0}, "on_each_pair's_order": {"agree": 1, "disagree": 0}, "mean_difference": 0.4, "mean_absolute_difference_as_percent_of_the_mean_size": 0.5, "mean_absolute_difference_in_changes_between_members_as_percent_of_their_mean_size": 14.5}, "ωB97M-V in C-PCM against ωB97M-V": {"on_each_member's_sign": {"agree": 2, "disagree": 0}, "on_each_pair's_order": {"agree": 1, "disagree": 0}, "mean_difference": 11.2, "mean_absolute_difference_as_percent_of_the_mean_size": 6.6, "mean_absolute_difference_in_changes_between_members_as_percent_of_their_mean_size": 126.4}}}, {"quantity": "the free energy of the whole reaction with the neutral reagent, between separate molecules with no explicit water at 25 °C, in kJ/mol", "methods_and_checks": ["Each cluster is a free molecule, whose name gives the bond that breaks after a dash, or as atoms 1 and 2 of its SMILES, and one step's rate isn't a film's etch rate. The functionals' values are def2-TZVPD single points by PySCF 2.15.1, in SMD water unless another continuum is named, on B3LYP-D4's structures, which a learned potential proposed, and with B3LYP-D4's vibrations. Any CCSD(T) is Psi4 1.11's DLPNO, with MP2's correction to the basis limit and ωB97M-V's solvation. The separate reactants are the cluster alone, and the etchant with its waters, each at 1 mol/L but for water, which is pure.", "Against eight measured equilibria, ωB97M-V's net reactions are 28 kJ/mol (109%) too favourable for the four in which HF replaces a borate's OH, and 6 (47%) off on average for the rest."], "members": [{"member": "SiH(SiH₃)₂–H", "ωB97M-V": -5.5, "PBE0-D3(BJ)": -1.1, "r²SCAN-D4": -6.9, "LC-ωPBE-D3(BJ)": -5.1, "CCSD(T)": -4.2, "ωB97M-V in C-PCM": -7.8}, {"member": "GeH(GeH₃)₂–H", "ωB97M-V": 34.4, "PBE0-D3(BJ)": 36.5, "r²SCAN-D4": 30.6, "LC-ωPBE-D3(BJ)": 36.0, "CCSD(T)": 34.3, "ωB97M-V in C-PCM": 32.9}], "agreement": {"margin": 4.0, "all methods": {"on_each_member's_sign": {"agree": 1, "disagree": 0, "too_close_to_tell": 1}, "on_each_pair's_order": {"agree": 1, "disagree": 0}}, "PBE0-D3(BJ) against ωB97M-V": {"on_each_member's_sign": {"agree": 1, "disagree": 0, "too_close_to_tell": 1}, "on_each_pair's_order": {"agree": 1, "disagree": 0}, "mean_difference": 3.25, "mean_absolute_difference_as_percent_of_the_mean_size": 16.3, "mean_absolute_difference_in_changes_between_members_as_percent_of_their_mean_size": 5.8}, "r²SCAN-D4 against ωB97M-V": {"on_each_member's_sign": {"agree": 2, "disagree": 0}, "on_each_pair's_order": {"agree": 1, "disagree": 0}, "mean_difference": -2.6, "mean_absolute_difference_as_percent_of_the_mean_size": 13.0, "mean_absolute_difference_in_changes_between_members_as_percent_of_their_mean_size": 6.0}, "LC-ωPBE-D3(BJ) against ωB97M-V": {"on_each_member's_sign": {"agree": 2, "disagree": 0}, "on_each_pair's_order": {"agree": 1, "disagree": 0}, "mean_difference": 1.0, "mean_absolute_difference_as_percent_of_the_mean_size": 5.0, "mean_absolute_difference_in_changes_between_members_as_percent_of_their_mean_size": 3.0}, "CCSD(T) against ωB97M-V": {"on_each_member's_sign": {"agree": 2, "disagree": 0}, "on_each_pair's_order": {"agree": 1, "disagree": 0}, "mean_difference": 0.6, "mean_absolute_difference_as_percent_of_the_mean_size": 3.5, "mean_absolute_difference_in_changes_between_members_as_percent_of_their_mean_size": 3.5}, "ωB97M-V in C-PCM against ωB97M-V": {"on_each_member's_sign": {"agree": 2, "disagree": 0}, "on_each_pair's_order": {"agree": 1, "disagree": 0}, "mean_difference": -1.9, "mean_absolute_difference_as_percent_of_the_mean_size": 9.5, "mean_absolute_difference_in_changes_between_members_as_percent_of_their_mean_size": 2.0}}}]}